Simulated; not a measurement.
{"formula": "La3BCCl3", "space_group": "P-1", "property": "Bader charges", "method": {"name": "r²SCAN, with Bader's analysis of the density", "program": "our DFT code", "known_error": "In our tests on over 100 crystals, our DFT code's and VASP's mean charges of an element differed by 0.01 e in the median, and by about 0.3 e at most, in perchlorates, where our DFT code's match a calculation with all the electrons."}, "notes": ["Sites are numbered by element in the order of the structure's list, and are given only where an element's atoms differ by 0.05 e or more.", "A Bader charge is not an oxidation state: in a salt it's usually smaller, and in an alloy it also counts how the atoms share the space.", "Our own script averages the atoms' charges, and gives any maximum of the density on a bond between two like atoms of a non-metal or metalloid to those atoms.", "Electrons between the atoms, as in an electride, count as an atom's unless the density has a maximum there.", "The remaining notes are on the crystal's structure and ground state.", "Without a U, r²SCAN can turn an insulating oxide or halide with moments into a metal."], "caution": "The crystal's structure or ground state is in some doubt; see the notes after the results.", "values": {"mean_charges_e": {"La": 1.56, "B": 0.02, "C": -2.25, "Cl": -0.81}, "charges_of_unlike_sites_e": {"La1": 1.63, "La2": 1.51, "La3": 1.53}, "mean_basin_volumes_Å3": {"La": 23.0, "B": 11.0, "C": 16.9, "Cl": 27.3}}, "structure": {"cell": {"a": 3.891, "b": 8.243, "c": 11.339, "alpha": 100.61, "beta": 91.63, "gamma": 90.67}, "sites": [["La", "2i", 0.2131, 0.298, 0.1133], ["La", "2i", 0.2208, 0.898, 0.1862], ["La", "2i", 0.2561, 0.7863, 0.6005], ["B", "2i", 0.3363, 0.9534, 0.9543], ["C", "2i", 0.2861, 0.8889, 0.8174], ["Cl", "2i", 0.244, 0.4691, 0.3663], ["Cl", "2i", 0.261, 0.1473, 0.5973], ["Cl", "2i", 0.2675, 0.4047, 0.8746]], "relaxed_in": "r²SCAN", "starting_structure": "a measured one from the Crystallography Open Database"}, "ground_state": {"method": "r²SCAN", "program": "our DFT code", "energy_above_hull_meV_per_atom": 0, "magnetic_order": "antiferromagnetic"}, "notes_on_the_results": {"notes": ["The remaining notes are on the crystal's structure and ground state.", "The crystal's relaxation began in space group P2_1/m with 16 atoms in the primitive cell, and didn't keep that symmetry.", "Each spin is spread over several atoms or lies between them. The spin density's absolute value adds up to 0.64 μB per formula unit, and the moments within atomic spheres, without their signs, to 0.06. The state that counts as parallel spins has a net moment of 0.81 μB per formula unit. DFT often gives a metal weak moments that the real one lacks, so this one's may not be real.", "Against the structure on which the magnetic orders were first compared, the lowest one's relaxation strains the crystal by up to 3.4% and shifts atoms by up to 0.34 Å."]}, "run_times": {"this_property": ["Our DFT code, r²SCAN single point with Bader charges (32 atoms, 147 k-points, spin-polarised): 7.1 min on 16 vCPUs (Intel Xeon)."]}}